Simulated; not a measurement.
{"film": "amorphous In–Ga–Zn oxide (In:Ga:Zn = 10:1:1)", "defect": "one added H", "method": "Plane-wave PAW DFT in VASP 6.6.1, with the potentials In_d, Ga_d_GW, Zn, O and H, at 450 eV, in a periodic amorphous cell of about 72 metal atoms, made self-consistent at the one k-point (¼, ¼, ¼). Each run begins with a rough one in PBEsol, which in a charged cell gives a BRMIX warning, as it starts from neutral atoms. Every run is a single point at a structure that r²SCAN relaxed in our DFT code, in a cell that a learned potential had quenched. A defect's structure is a minimum from a search about one site. It needn't be the lowest there, nor its charge the stable one. The cell has one defect for about 100 O, and a uniform background cancels any charge. Its O are matched to the perfect film's by the least movement, which also names any vacant site, and a distance from the defect is from the nearest of that site and its H. r²SCAN and LAK are meta-GGAs, and HSE06 is a screened hybrid. A shift is a core electron's binding energy, as XPS sees it, less its element's mean in the perfect cell. An initial-state shift has no hole, and is that of the depth of r²SCAN's 1s level, for the metals too. A shift with the hole comes from the cost in total energy of taking an electron from one atom's O 1s, In 3d, Ga 2p or Zn 2p shell and out of the cell, while the valence electrons relax, without spin, and the atoms and the other core electrons are held. That cost less the 1s level's depth is set against its mean over eight O, or two atoms of that metal, drawn at random from the perfect cell, and the difference is added to the initial-state shift. A defect's cell is aligned with the perfect one on the levels of the half of the atoms that lie furthest from the defect. The atoms described are any hydroxyl's O, the nearest metal to any H on metal and, where electrons are trapped, the nearby metal or pair of metals whose spheres gain most s electrons in r²SCAN. Beside an H, those must also match the metals that hold the electrons in our DFT code. If that leaves no O or no metal, the most changed one is added, which is that within 4 Å whose 1s level the defect moves most, up or down. In, Ga and Zn count as bonded to O within 2.65, 2.35 and 2.5 Å, and to H within 2.45, 2.2 and 2.25, and H to O within 1.3.", "film's_making": "The film is modelled by 7 cubic, periodic and stoichiometric cells of 177 atoms, with no surface and no hydrogen of their own. A learned potential cooled each from a melt, at 30 K/ps from 1,900 to 700 K, at no pressure. Most compositions were cooled more slowly, but those like this one then tend to crystallise. 1 more of this film's cells was dropped for beginning to crystallise. r²SCAN relaxed the cells to zero pressure, though a cube keeps a shear stress of about 1 GPa, and aged them: it put a vacancy (neutral, and +2) or a proton at each O, or a hydride beside each metal atom, relaxed, undid that and relaxed again, and kept any form that was over 0.04 eV lower with no O–O or metal–metal bond. A wider search can still find lower ones. A sputtered or ALD film isn't made so, and its structure may differ.", "known_errors": "An initial-state shift can have the wrong sign beside a defect: in our first 450 or so defects, r²SCAN's hole added 0.4 to 1.0 eV at a hydroxyl, and took 0.3 to 1.0 eV from a metal with trapped electrons, 0.2 ± 0.1 from a hydride's metal and 0.1 ± 0.2 from an O beside a vacancy. Beside a charged defect that was alone, with no free carriers, the shifts would be roughly 0.2 eV higher for each positive charge and lower for each negative one, which can be 100% of them, and that isn't added. The few drawn atoms leave the zero of the shifts with a hole unsure by about 0.04 eV, or 8% of a shift of 0.5 eV. In five defects' cells, a cutoff of 600 eV or four k-points moved r²SCAN's shifts by at most 0.01 eV, or 2% of their mean size. Between gases, such shifts were within about 5% of those of PySCF with all electrons, though each metal had only two or three gases. No larger cell was tried, and no second code has repeated a film.", "lab_check": "Against hydroxyls' measured O 1s shifts in eight crystalline hydroxides and oxyhydroxides, r²SCAN's were 14% (0.16 eV) off on average, mostly too small, which passes our bar of 25%. LAK's and HSE06's were 12% off. In amorphous InGaZnO₄, ZnGa₂O₄ and ZnAl₂O₄, seven separations of O 1s from a metal's line, less the same in that metal's own oxide, were 92% (0.23 eV) off in r²SCAN, which misses that bar, though the sources themselves scatter by 0.1 to 0.3 eV. The shifts of metal–metal bonds in GaSe and InSe had the right sign and were 33% too small, but are too few for a test. No shift at a vacancy or a hydride was checked.", "series": "XPS shifts: added H atoms in amorphous In–Ga–Zn oxide (In:Ga:Zn = 10:1:1)", "cell": {"name": "cell 7, site 128", "atoms_with_no_defect": "In60 Ga6 Zn6 O105", "side_Å": 13.43, "film's_density_g/cm³": 6.57}, "charge": "−1", "hydrogen_is": "H on metal", "atoms_within_4_Å_of_the_defect_or_described_below,_by_their_numbers_in_this_cell,_xyz_in_Å": "H 177: 0.00 0.00 0.00; Ga 65: -1.04 0.84 -0.93; O 162: 1.86 -0.81 1.56; O 128: -2.58 -0.17 -0.37; O 88: -0.66 2.55 -0.09; O 75: -0.21 0.31 -2.67; O 130: 2.09 1.57 -1.00; In 33: 0.50 0.38 2.82; In 38: 3.12 0.11 0.16; Zn 68: 1.75 0.26 -2.66; O 72: -1.09 -2.62 -1.63; O 134: -1.37 1.35 2.65; In 12: 1.33 2.99 0.47; In 19: 0.87 -2.67 1.78; O 79: 1.89 1.83 2.12; In 10: -3.16 0.43 1.56; O 140: -2.07 1.99 -2.18; O 149: -0.25 -1.62 3.34; In 18: -3.00 -2.17 -0.97; In 46: -0.46 -1.80 -3.39; O 115: 1.87 -3.46 0.05", "about_this_form": ["This form is a minimum in r²SCAN, but not in HSE06. Relaxing it in HSE06 in our DFT code led to another structure, with a move of 0.6 Å. All values here, HSE06's included, are at r²SCAN's structure.", "This form came from a search for H on metal, which usually isn't the lowest at this charge: in r²SCAN a hydroxyl beside a metal–metal bond is often lower."], "atoms": [{"line": "O 1s of atom 128", "is": "the most changed O within 4 Å", "neighbours_(and_how_many_O_each_metal_has)": "Ga at 1.92 Å (4 O), In at 2.10 Å (6 O), In at 2.13 Å (5 O)", "from_the_defect_Å": 2.61, "in_the_perfect_film": "Ga at 1.84 Å (4 O), In at 2.13 Å (6 O), In at 2.17 Å (5 O)", "moved_from_there_Å": 0.33, "initial-state_shift_in_r²SCAN_eV": -0.12, "of_which_the_change_from_the_perfect_film_eV": -0.51, "shift_with_the_hole_eV": {"r²SCAN": -0.09, "LAK": -0.07, "HSE06": -0.1}}, {"line": "Ga 2p of atom 65", "is": "the nearest metal to an H on metal", "neighbours": "O at 1.92, 1.95, 1.99 and 2.00 Å; H at 1.63 Å; nearest metal In at 3.23 Å", "from_the_defect_Å": 1.63, "in_the_perfect_film": "O at 1.82, 1.84, 1.87 and 1.91 Å; nearest metal In at 3.11 Å", "moved_from_there_Å": 0.24, "initial-state_shift_in_r²SCAN_eV": -0.02, "of_which_the_change_from_the_perfect_film_eV": -0.41, "shift_with_the_hole_eV": {"r²SCAN": -0.21, "LAK": -0.18, "HSE06": -0.24}}], "other_atoms_within_4_Å": {"columns": "the atom (and its neighbours), its distance from the defect in Å, its initial-state shift in r²SCAN, and the change in that from the perfect film, in eV", "rows": ["O 162 (In4) 2.56 0.48 -0.01", "O 88 (In2Ga) 2.64 -0.24 -0.22", "O 75 (In2GaZn) 2.70 0.50 -0.48", "O 130 (In3Zn) 2.80 0.30 0.03", "In 33 (5 O) 2.89 0.47 0.02", "In 38 (5 O) 3.12 0.08 0.07", "Zn 68 (4 O) 3.20 -0.04 -0.08", "O 72 (In3) 3.27 0.04 -0.06", "O 134 (In4) 3.28 0.68 0.04", "In 12 (6 O) 3.30 0.08 0.05", "In 19 (5 O) 3.32 0.26 0.07", "O 79 (In3) 3.38 0.13 0.09", "In 10 (6 O) 3.55 0.12 -0.07", "O 140 (In2GaZn) 3.61 0.08 -0.51", "O 149 (In4) 3.72 0.21 0.07", "In 18 (5 O) 3.83 -0.04 -0.12", "In 46 (5 O) 3.87 -0.10 -0.10", "O 115 (In3Zn) 3.93 0.09 0.02"]}, "initial-state_shifts_in_r²SCAN_of_the_cell's_105_O": {"mean_change_from_the_perfect_film_of_the_11_within_4_Å_eV": -0.14, "greatest_eV": {"here": 0.68, "at_the_same_sites_in_the_perfect_film": 0.99}, "number_over_+0.8_eV": {"here": 0, "at_the_same_sites_in_the_perfect_film": 1}}, "rough_addition_to_the_shifts_beside_the_defect_if_it_were_alone,_with_no_background_or_free_carriers,_as_a_point_charge_in_the_film's_calculated_static_permittivity_eV": -0.17, "mean_seconds_for_one_hole_on_16_vCPUs,_with_the_last_two_starting_from_r²SCAN's_orbitals": {"the start in PBEsol": 366, "r²SCAN": 582, "LAK": 861, "HSE06": 3604}, "run_times": ["r²SCAN ground state, with core levels and field gradients, in VASP, 2 runs (177 to 178 atoms): 432 to 959 s each on 16 vCPUs (AMD EPYC).", "single points with a core hole in r²SCAN, then LAK, then HSE06, in VASP, 2 runs (178 atoms): 5,325 to 5,506 s each on 16 vCPUs (AMD EPYC).", "LAK ground state, with core levels and field gradients, in VASP (178 atoms): 631 s on 16 vCPUs (Intel Xeon).", "HSE06 ground state, with core levels and field gradients, in VASP (178 atoms): 2,426 s on 16 vCPUs (Intel Xeon)."]}